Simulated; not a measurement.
{"material": "amorphous SiO₂/largely crystalline HfO₂ with an oxide layer of 75% Sr and 25% V", "family": "dipole layers between amorphous silica and largely crystalline hafnia", "design": {"dopant": "V", "codopant": "Sr", "share": 75}, "added_cations_1e14_per_cm2": {"Sr": 5.44, "V": 1.81}, "method": "Learned potentials made this structure. NEP89 quenched the two films, and PET-MAD relaxed them, and then, with every mass set to 25 u, melted the middle of the stack at 5000 K, held it at 3200 K for 4.5 ps, cooled it to 1400 K in 9 ps and then to 100 K, and relaxed it. r²SCAN at 500 eV (PAW, Γ point, dipole correction) then relaxed it for up to 12 steps, towards 0.12 eV/Å. Atoms tagged 0 stayed where the potentials put them, and those tagged 2 moved as one body. The undoped stacks' and crystalline oxides' values were calculated beforehand in the DFT code, with the same PAW files. A threshold shift is the vacuum step of a blank, which is the same stack with a layer of HfO₂, less this stack's.", "check_against_measurements": "This method missed its check: for six elements, differences between mean shifts were 0.32 V off, where 0.25 was allowed and predicting no change gives 0.44. That supports a large change's direction, and not its size. The other quantities are unchecked. Measured with Sr alone, in other stacks: the most negative of five caps of unknown dose (Kirsch et al., Applied Physics Letters, 2008), whose shifts were 0.25 to 0.6 V in size (Sivasubramani et al., VLSI Symposium 2007). No measured shift was compared for V.", "limits": "There is no silicon channel, gate metal or fixed charge, and the layer was put at the interface by hand. The potentials have no explicit long-range electrostatics. PET-MAD's energies favour large dipoles more than r²SCAN's do, so it probably exaggerates differences between layers. The slab's free faces can set its gap. The melt's height is fixed by an assumed volume for each oxide, which the added thickness mostly repeats.", "note": "This is one small glass. Its step scatters from glass to glass by 0.6 to 1.2 V, depending on the layer, so only the mean of many is a prediction. A state's shares are as the DFT code divides it among the atoms, and another division would give other shares.", "zero_of_the_shifts": "The blank only adds HfO₂ to HfO₂, which should shift nothing, yet its vacuum step lies 0.26 ± 0.05 V from that of the stack with no layer, for an unknown cause. So the zero of these shifts is unsure by about that much, and those from the blank were mostly more negative than the measured ones.", "threshold_shift_of_all_cells_V": {"mean": -0.966, "standard_error": 0.083, "cells": 128, "mean_from_the_stack_with_no_layer": -0.702}, "r2SCAN": {"vacuum_step_hafnia_less_silica_eV": -1.285, "slab_gap_eV": 2.895, "highest_filled_state_shares": {"Si": 0.01, "O": 0.94, "Hf": 0.01, "Sr": 0.03, "V": 0.01}, "lowest_empty_state_shares": {"Si": 0.01, "O": 0.28, "Hf": 0.02, "Sr": 0.02, "V": 0.68}, "threshold_shift_V": -0.548, "largest_force_left_eV_per_angstrom": 0.474, "dopants": {"Sr": {"effective_coordination_number": 4.77, "oxygen_bond_angstrom": 2.494, "share_of_its_oxygens_on_Si": 0.57, "share_of_its_oxygens_on_Hf": 0.39}, "V": {"effective_coordination_number": 3.89, "oxygen_bond_angstrom": 1.709, "share_of_its_oxygens_on_Si": 0.25, "share_of_its_oxygens_on_Hf": 0.5}}, "Si_O_Si_bridges": 42, "oxygens_on_one_Si": 12, "O_O_bonds": 0}, "structure_from_the_learned_potentials": {"cell_angstrom": [10.5, 10.5, 30.0], "elements": "Si O O O O Si O Si O O O O O O O O Si O O O O Si Si O Si Si Si Si O O O O O O O O O Si O O O Si Si O O O Si O Si Si Si Si O O Si O O O O O O O Si Si O O Si Si O Si O O Hf O O O Hf O O Hf O Hf Hf Hf O O O Hf Hf Hf O O O O O O O O O O O Hf O Hf Hf O O O Hf Hf O Hf O Hf O O O O O Hf Hf O O O O O Hf O O O O Hf Hf O Hf O O O O O O O Hf Hf Sr Sr O Sr O O O O O O Sr V O O O Sr Sr O V", "tags": "1111100110011010000000000111011101111111110010011001101101101011000000012121111111212112121212121221222211211111112122222122211122122111222212221111111111111111111", "positions_angstrom": [[2.592, 9.731, 11.168], [5.696, 3.227, 11.097], [5.524, 10.104, 15.017], [2.548, 8.175, 10.875], [3.976, 10.406, 10.669], [8.188, 0.898, 7.114], [1.486, 5.811, 5.465], [2.522, 1.126, 13.402], [0.916, 6.913, 12.478], [5.612, 6.841, 7.462], [10.018, 4.666, 8.724], [8.136, 3.132, 10.232], [8.837, 4.616, 18.849], [2.063, 1.444, 8.085], [8.683, 9.138, 10.722], [3.98, 1.221, 6.136], [5.26, 0.381, 6.707], [0.76, 6.857, 7.78], [5.217, 0.581, 8.308], [10.128, 4.132, 6.218], [8.543, 2.496, 7.441], [6.962, 6.324, 8.26], [1.515, 7.2, 6.374], [6.756, 0.891, 6.302], [4.861, 9.972, 9.416], [1.992, 6.72, 11.333], [9.433, 2.272, 10.736], [6.465, 0.309, 13.957], [9.312, 0.175, 6.14], [3.461, 1.931, 12.314], [7.554, 4.916, 12.115], [3.335, 5.918, 11.837], [3.102, 7.544, 6.588], [8.97, 1.052, 11.738], [5.818, 1.738, 13.345], [2.384, 10.084, 12.75], [6.248, 9.418, 10.008], [0.535, 3.275, 13.075], [1.432, 10.49, 10.369], [10.274, 1.667, 9.475], [6.645, 5.377, 9.606], [4.881, 2.702, 12.396], [1.259, 4.335, 6.178], [4.125, 8.691, 8.723], [1.482, 5.845, 10.055], [7.865, 5.227, 7.395], [2.407, 1.551, 6.455], [9.512, 9.192, 13.196], [6.513, 4.77, 16.782], [0.943, 5.465, 8.602], [9.067, 4.085, 7.473], [7.724, 9.163, 9.422], [7.767, 0.981, 14.746], [0.387, 9.993, 8.004], [8.624, 9.982, 12.133], [10.405, 3.282, 11.568], [1.448, 0.438, 5.759], [7.071, 9.985, 12.708], [4.571, 4.049, 13.257], [7.754, 7.709, 8.693], [9.933, 3.857, 14.08], [8.077, 10.421, 8.459], [7.016, 4.242, 10.763], [3.274, 5.02, 13.162], [0.643, 8.482, 5.822], [5.111, 9.277, 6.383], [0.287, 9.986, 6.381], [4.492, 8.036, 7.266], [2.027, 2.975, 5.721], [0.948, 0.635, 9.005], [1.867, 4.512, 7.682], [1.899, 4.167, 13.172], [8.496, 9.8, 22.996], [2.906, 6.556, 17.143], [4.615, 9.793, 24.483], [6.096, 2.842, 20.553], [10.242, 1.046, 20.443], [6.065, 9.855, 20.685], [8.924, 0.95, 18.972], [2.31, 6.299, 19.13], [6.404, 4.212, 18.407], [4.962, 8.113, 20.384], [0.661, 1.038, 24.093], [2.262, 9.834, 19.301], [7.381, 1.051, 22.713], [0.813, 6.287, 20.591], [6.355, 8.2, 18.867], [5.913, 1.046, 24.107], [7.537, 6.405, 19.002], [3.253, 6.284, 23.002], [8.802, 9.741, 20.866], [1.806, 9.786, 24.521], [8.765, 6.3, 20.837], [4.615, 6.288, 24.484], [3.552, 6.378, 20.769], [1.808, 6.283, 24.521], [1.175, 1.078, 18.885], [7.061, 6.3, 24.535], [1.81, 2.785, 24.52], [1.197, 8.105, 18.883], [4.665, 4.543, 22.519], [0.664, 8.036, 24.098], [4.662, 1.041, 22.521], [0.662, 4.536, 24.097], [2.268, 2.831, 19.292], [3.644, 1.13, 18.778], [4.618, 2.795, 24.476], [0.822, 2.842, 20.687], [7.65, 2.678, 19.09], [10.188, 8.019, 20.39], [8.797, 2.799, 20.808], [4.975, 1.078, 20.37], [5.574, 3.833, 15.91], [10.146, 4.6, 20.396], [9.908, 1.05, 22.51], [3.539, 2.751, 20.874], [9.913, 8.045, 22.514], [4.666, 8.036, 22.524], [9.866, 9.8, 24.468], [5.912, 4.546, 24.109], [8.499, 6.299, 23.002], [3.528, 9.863, 20.872], [7.384, 8.048, 22.716], [7.061, 2.797, 24.529], [7.058, 9.797, 24.526], [6.066, 6.22, 20.377], [4.962, 4.51, 20.373], [3.725, 8.368, 18.816], [2.135, 1.036, 22.705], [9.867, 6.294, 24.475], [1.084, 4.536, 18.798], [8.497, 2.8, 22.998], [3.251, 9.787, 23.004], [0.822, 9.796, 20.713], [7.574, 9.816, 19.202], [2.094, 4.068, 16.221], [9.91, 4.548, 22.513], [2.139, 8.035, 22.712], [7.383, 4.553, 22.718], [2.135, 4.536, 22.707], [8.844, 7.992, 18.87], [9.869, 2.796, 24.47], [5.914, 8.043, 24.111], [3.251, 2.788, 22.999], [9.317, 6.348, 13.127], [7.478, 3.486, 14.151], [3.587, 4.465, 18.952], [4.569, 1.738, 16.365], [1.009, 1.732, 13.34], [7.947, 4.901, 16.028], [2.923, 0.916, 14.909], [8.245, 2.344, 17.02], [6.299, 6.329, 17.232], [10.096, 0.35, 16.123], [0.825, 9.209, 14.588], [2.225, 5.678, 15.828], [3.326, 6.006, 14.465], [6.363, 1.044, 18.812], [0.677, 6.31, 15.564], [10.091, 4.092, 16.592], [5.106, 8.234, 16.664], [7.67, 9.931, 17.065], [8.517, 0.733, 16.364]]}, "structure_after_r2SCAN": {"cell_angstrom": [10.5, 10.5, 30.0], "elements": "Si O O O O Si O Si O O O O O O O O Si O O O O Si Si O Si Si Si Si O O O O O O O O O Si O O O Si Si O O O Si O Si Si Si Si O O Si O O O O O O O Si Si O O Si Si O Si O O Hf O O O Hf O O Hf O Hf Hf Hf O O O Hf Hf Hf O O O O O O O O O O O Hf O Hf Hf O O O Hf Hf O Hf O Hf O O O O O Hf Hf O O O O O Hf O O O O Hf Hf O Hf O O O O O O O Hf Hf Sr Sr O Sr O O O O O O Sr V O O O Sr Sr O V", "tags": "1111100110011010000000000111011101111111110010011001101101101011000000012121111111212112121212121221222211211111112122222122211122122111222212221111111111111111111", "positions_angstrom": [[2.582, 9.752, 11.196], [5.681, 3.42, 10.992], [5.766, 10.802, 15.099], [2.508, 8.191, 10.934], [3.954, 10.409, 10.646], [8.188, 0.898, 7.114], [1.486, 5.811, 5.465], [2.661, 1.228, 13.355], [0.885, 6.767, 12.438], [5.612, 6.841, 7.462], [10.018, 4.666, 8.724], [8.179, 3.212, 10.238], [9.242, 5.554, 18.688], [2.063, 1.444, 8.085], [8.647, 9.132, 10.784], [3.98, 1.221, 6.136], [5.26, 0.381, 6.707], [0.76, 6.857, 7.78], [5.217, 0.581, 8.308], [10.128, 4.132, 6.218], [8.543, 2.496, 7.441], [6.962, 6.324, 8.26], [1.515, 7.2, 6.374], [6.756, 0.891, 6.302], [4.861, 9.972, 9.416], [1.997, 6.699, 11.327], [9.505, 2.374, 10.705], [6.745, 0.748, 13.952], [9.312, 0.175, 6.14], [3.655, 1.978, 12.289], [7.585, 5.074, 12.046], [3.369, 5.938, 11.826], [3.102, 7.544, 6.588], [9.049, 1.128, 11.658], [6.137, 2.085, 13.187], [2.476, 10.162, 12.775], [6.248, 9.429, 10.026], [0.615, 3.336, 13.074], [1.409, 10.493, 10.386], [10.317, 1.731, 9.444], [6.646, 5.434, 9.59], [5.002, 2.866, 12.337], [1.259, 4.335, 6.178], [4.125, 8.691, 8.723], [1.545, 5.84, 10.021], [7.865, 5.227, 7.395], [2.407, 1.551, 6.455], [9.665, 9.357, 13.166], [6.913, 5.641, 16.645], [0.943, 5.465, 8.602], [9.067, 4.085, 7.473], [7.721, 9.168, 9.432], [8.112, 1.446, 14.575], [0.387, 9.993, 8.004], [8.712, 10.112, 12.131], [10.47, 3.366, 11.566], [1.448, 0.438, 5.759], [7.212, 10.17, 12.829], [4.632, 4.125, 13.303], [7.754, 7.709, 8.693], [10.072, 3.874, 14.144], [8.077, 10.421, 8.459], [7.058, 4.331, 10.733], [3.327, 5.098, 13.186], [0.643, 8.482, 5.822], [5.111, 9.277, 6.383], [0.287, 9.986, 6.381], [4.492, 8.036, 7.266], [2.027, 2.975, 5.721], [0.948, 0.635, 9.005], [1.867, 4.512, 7.682], [2.01, 4.179, 13.244], [8.962, 10.819, 22.854], [3.376, 7.324, 16.958], [5.081, 10.812, 24.34], [6.542, 3.81, 20.46], [10.69, 2.094, 20.283], [6.485, 10.82, 20.587], [9.33, 1.956, 18.849], [2.745, 7.364, 19.042], [6.794, 5.128, 18.274], [5.39, 9.07, 20.276], [1.128, 2.058, 23.951], [2.676, 10.857, 19.142], [7.847, 2.07, 22.571], [1.264, 7.344, 20.482], [6.759, 9.148, 18.76], [6.379, 2.065, 23.965], [7.983, 7.385, 18.869], [3.719, 7.304, 22.86], [9.25, 10.739, 20.732], [2.272, 10.806, 24.379], [9.216, 7.303, 20.681], [5.082, 7.307, 24.342], [3.995, 7.401, 20.69], [2.274, 7.303, 24.379], [1.585, 2.089, 18.716], [7.527, 7.319, 24.393], [2.277, 3.804, 24.378], [1.582, 9.139, 18.684], [5.132, 5.563, 22.377], [1.13, 9.056, 23.956], [5.128, 2.06, 22.379], [1.129, 5.556, 23.955], [2.701, 3.895, 19.005], [4.062, 2.066, 18.59], [5.085, 3.815, 24.334], [1.262, 3.892, 20.441], [8.023, 3.635, 19.006], [10.622, 9.05, 20.238], [9.244, 3.808, 20.679], [5.367, 2.059, 20.226], [5.851, 4.736, 15.863], [10.589, 5.628, 20.224], [10.374, 2.07, 22.367], [3.979, 3.74, 20.672], [10.379, 9.064, 22.372], [5.132, 9.055, 22.382], [10.332, 10.819, 24.325], [6.378, 5.566, 23.967], [8.965, 7.319, 22.86], [3.961, 10.868, 20.709], [7.85, 9.067, 22.574], [7.528, 3.817, 24.387], [7.524, 10.817, 24.384], [6.514, 7.179, 20.248], [5.399, 5.479, 20.259], [4.082, 9.233, 18.728], [2.601, 2.056, 22.563], [10.333, 7.314, 24.333], [1.497, 5.655, 18.646], [8.963, 3.82, 22.856], [3.718, 10.806, 22.862], [1.267, 10.825, 20.56], [7.968, 10.788, 19.126], [2.674, 4.422, 16.662], [10.376, 5.567, 22.371], [2.605, 9.054, 22.57], [7.849, 5.572, 22.576], [2.601, 5.555, 22.565], [9.263, 8.983, 18.737], [10.335, 3.815, 24.327], [6.38, 9.063, 23.969], [3.717, 3.807, 22.857], [9.16, 6.857, 12.732], [7.628, 3.947, 14.202], [4.013, 5.56, 18.875], [4.55, 2.641, 16.106], [1.127, 1.78, 13.236], [8.301, 5.623, 15.792], [3.038, 1.125, 14.885], [8.453, 3.093, 16.794], [6.856, 7.231, 17.06], [10.438, 1.132, 16.076], [0.845, 9.747, 14.778], [2.704, 6.07, 16.025], [3.484, 6.096, 14.46], [6.779, 1.993, 18.739], [1.166, 6.588, 15.716], [10.39, 4.64, 16.468], [5.425, 9.026, 16.63], [8.009, 10.756, 17.006], [8.832, 1.492, 16.221]]}, "run_times": ["melt and quench of 2 cells with the learned potential PET-MAD, 64 runs (163 atoms): 2,560 to 5,248 s each on 4 vCPUs (AMD EPYC, Intel Xeon).", "r²SCAN relaxation, 128 runs (163 atoms): 107 to 1,574 s each on 16 vCPUs (AMD EPYC, Intel Xeon).", "HSE06 single point, 4 runs (163 atoms): 439 to 1,027 s each on 16 vCPUs (AMD EPYC, Intel Xeon)."]}